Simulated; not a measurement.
{"material": "amorphous SiO₂/largely crystalline HfO₂ with an oxide layer of Sm", "family": "dipole layers between amorphous silica and largely crystalline hafnia", "design": {"dopant": "Sm", "codopant": null, "share": 50}, "added_cations_1e14_per_cm2": {"Sm": 7.26}, "method": "Learned potentials made this structure. NEP89 quenched the two films, and PET-MAD relaxed them, and then, with every mass set to 25 u, melted the middle of the stack at 5000 K, held it at 3200 K for 4.5 ps, cooled it to 1400 K in 9 ps and then to 100 K, and relaxed it. r²SCAN in our DFT code at 500 eV (PAW, Γ point, dipole correction) then relaxed it for up to 12 steps, towards 0.12 eV/Å. Atoms tagged 0 stayed where the potentials put them, and those tagged 2 moved as one body. The undoped stacks' and crystalline oxides' values were calculated beforehand in our DFT code, with the same PAW files. A threshold shift is the vacuum step of a blank, which is the same stack with a layer of HfO₂, less this stack's. The learned potential is poor for open 4f shells, so it melted Y in place of Sm, and only the DFT relaxation tells the two apart. There Sm is trivalent, with its 4f electrons held in the core, so their levels are left out of the gap.", "check_against_measurements": "This method missed its check: for six elements, differences between mean shifts were 0.32 V off, where 0.25 was allowed and predicting no change gives 0.44. That supports a large change's direction, and not its size. The other quantities are unchecked. No measured shift was compared for Sm.", "limits": "There is no silicon channel, gate metal or fixed charge, and the layer was put at the interface by hand. The potentials have no explicit long-range electrostatics. PET-MAD's energies favour large dipoles more than r²SCAN's do, so it probably exaggerates differences between layers. The slab's free faces can set its gap. The melt's height is fixed by an assumed volume for each oxide, which the added thickness mostly repeats.", "note": "This is one small glass. Its step scatters from glass to glass by 0.6 to 1.2 V, depending on the layer, so only the mean of many is a prediction. A state's shares are as our DFT code divides it among the atoms, and another division would give other shares.", "caution": "Some of these results are doubtful; see the notes after them.", "zero_of_the_shifts": "The blank only adds HfO₂ to HfO₂, which should shift nothing, yet its vacuum step lies 0.26 ± 0.05 V from that of the stack with no layer, for an unknown cause. So the zero of these shifts is unsure by about that much, and those from the blank were mostly more negative than the measured ones.", "threshold_shift_of_all_cells_V": {"mean": -0.612, "standard_error": 0.08, "cells": 127, "mean_from_the_stack_with_no_layer": -0.344}, "r2SCAN": {"vacuum_step_hafnia_less_silica_eV": -0.87, "slab_gap_eV": 4.208, "highest_filled_state_shares": {"Si": 0.01, "O": 0.95, "Hf": 0.03, "Sm": 0.01}, "lowest_empty_state_shares": {"Si": 0.03, "O": 0.47, "Hf": 0.03, "Sm": 0.47}, "threshold_shift_V": -0.996, "largest_force_left_eV_per_angstrom": 0.115, "dopants": {"Sm": {"effective_coordination_number": 5.85, "oxygen_bond_angstrom": 2.36, "share_of_its_oxygens_on_Si": 0.55, "share_of_its_oxygens_on_Hf": 0.45}}, "Si_O_Si_bridges": 41, "oxygens_on_one_Si": 14, "O_O_bonds": 0}, "structure_from_the_learned_potentials": {"cell_angstrom": [10.5, 10.5, 29.0], "elements": "Si O O O O Si O Si O O O O O O O O Si O O O O Si Si O Si Si Si Si O O O O O O O O O Si O O O Si Si O O O Si O Si Si Si Si O O Si O O O O O O O Si Si O O Si Si O Si O O O O O O O Hf O O O O O O Hf Hf Hf Hf Hf Hf Hf O O Hf Hf Hf Hf Hf Hf Hf Hf Hf Hf O O O O O Hf O O O Hf O O Hf O O O O O O O O O O O O O Hf O O Hf O O O O O Hf O O O O O Sm O O O Sm O O Sm Sm O O Sm O O O O Sm Sm O Sm", "tags": "00000110011001011111111110001000100000011011111001110100100101001111111022111212111212111222212111111221221221112122111222122212221122221112211211111111111111111111", "positions_angstrom": [[9.438, 1.567, 7.225], [3.667, 6.087, 7.384], [10.252, 8.343, 5.604], [7.912, 2.169, 7.378], [0.241, 3.894, 8.506], [0.244, 6.942, 11.607], [6.352, 0.089, 13.51], [0.986, 3.529, 7.133], [6.335, 0.138, 7.139], [7.925, 4.093, 12.9], [3.925, 9.685, 13.698], [3.45, 8.221, 8.908], [4.907, 9.695, 5.247], [1.121, 1.94, 10.956], [9.073, 8.654, 8.104], [2.558, 3.253, 12.865], [9.396, 4.381, 12.294], [4.827, 0.795, 11.476], [0.884, 5.857, 10.522], [4.528, 1.701, 14.035], [0.971, 7.829, 12.752], [6.232, 6.95, 10.528], [8.52, 0.328, 11.806], [9.408, 4.205, 10.679], [10.281, 5.034, 9.57], [6.342, 1.71, 7.494], [2.511, 9.424, 8.318], [1.383, 8.343, 5.808], [8.328, 9.303, 12.556], [2.467, 2.821, 7.255], [5.47, 8.047, 7.188], [5.261, 2.635, 6.678], [0.009, 3.452, 13.0], [9.355, 0.16, 6.444], [1.267, 4.969, 6.458], [10.402, 2.577, 6.369], [9.43, 6.233, 8.844], [3.481, 10.419, 5.659], [10.253, 1.352, 8.619], [1.69, 10.277, 9.453], [5.349, 6.406, 9.28], [2.72, 5.62, 6.138], [4.783, 0.407, 13.069], [7.364, 0.801, 10.812], [5.81, 1.828, 9.06], [5.321, 7.698, 11.588], [1.248, 2.429, 12.531], [7.583, 8.795, 5.859], [6.082, 9.27, 6.324], [5.981, 1.65, 10.655], [7.358, 9.333, 13.963], [8.931, 7.68, 9.367], [2.229, 6.995, 5.374], [9.905, 0.059, 10.946], [9.071, 9.065, 6.515], [2.196, 9.582, 5.089], [5.651, 1.367, 16.461], [1.453, 8.596, 7.414], [3.56, 4.339, 5.471], [7.418, 7.851, 9.877], [3.37, 10.364, 7.3], [9.888, 7.939, 10.661], [4.518, 7.212, 8.197], [3.714, 2.834, 6.158], [8.339, 10.051, 15.033], [8.835, 1.251, 13.061], [0.927, 8.87, 16.403], [6.511, 4.474, 12.128], [1.042, 1.18, 13.581], [0.503, 0.798, 9.959], [6.051, 3.092, 11.399], [3.457, 1.497, 5.228], [0.402, 9.802, 21.884], [3.906, 2.028, 22.093], [6.506, 8.048, 14.329], [2.181, 3.409, 20.223], [5.632, 8.631, 20.262], [7.405, 0.556, 23.473], [5.715, 3.387, 20.225], [7.401, 9.801, 21.886], [3.976, 3.356, 18.32], [2.98, 5.894, 14.4], [9.094, 5.884, 19.855], [5.653, 6.962, 23.904], [7.398, 4.772, 19.814], [3.904, 0.554, 23.472], [9.158, 2.172, 18.583], [7.434, 10.028, 19.755], [2.351, 7.275, 18.516], [2.153, 8.393, 22.369], [9.154, 3.146, 22.389], [9.152, 4.52, 23.858], [2.154, 1.706, 23.908], [7.941, 4.537, 16.436], [5.654, 8.392, 22.369], [0.386, 10.086, 19.735], [2.172, 2.253, 18.529], [5.634, 1.999, 18.392], [5.669, 7.406, 18.614], [3.994, 4.743, 19.784], [3.849, 10.026, 19.746], [7.402, 5.812, 23.483], [3.903, 5.813, 23.483], [4.016, 6.143, 18.192], [9.152, 6.961, 23.904], [5.652, 9.767, 23.836], [2.427, 2.398, 16.251], [2.151, 4.52, 23.858], [5.654, 3.144, 22.39], [5.744, 5.962, 20.037], [7.506, 0.989, 18.335], [9.253, 0.709, 20.033], [0.403, 5.812, 23.482], [2.117, 8.636, 20.11], [3.901, 4.552, 21.904], [0.404, 0.556, 23.472], [9.112, 3.39, 20.236], [4.033, 8.676, 18.237], [0.42, 3.519, 18.279], [0.402, 4.554, 21.902], [5.653, 4.52, 23.857], [7.404, 4.554, 21.903], [9.212, 8.694, 20.139], [0.404, 2.03, 22.093], [9.156, 9.765, 23.837], [2.152, 6.962, 23.902], [0.366, 1.082, 17.985], [3.903, 7.276, 22.087], [0.402, 7.275, 22.085], [9.154, 8.391, 22.369], [0.579, 6.309, 18.252], [7.42, 3.496, 18.211], [2.155, 3.144, 22.389], [9.154, 1.704, 23.911], [7.403, 7.275, 22.086], [7.405, 2.03, 22.094], [0.396, 8.948, 17.951], [7.259, 8.67, 18.262], [0.442, 4.896, 19.758], [5.656, 1.705, 23.911], [2.154, 9.767, 23.837], [2.269, 5.89, 20.042], [2.084, 7.741, 16.426], [3.898, 9.801, 21.884], [3.954, 3.925, 14.316], [7.26, 6.034, 17.813], [5.348, 5.073, 13.065], [9.885, 5.932, 12.642], [10.406, 9.756, 13.671], [9.567, 5.393, 15.732], [3.726, 0.838, 18.105], [0.448, 1.905, 15.73], [9.125, 7.385, 18.274], [6.527, 3.848, 15.322], [1.345, 10.279, 15.724], [3.685, 0.585, 15.857], [5.583, 0.622, 19.882], [2.086, 0.709, 19.95], [6.973, 5.618, 11.092], [8.9, 2.582, 16.307], [7.227, 1.726, 14.948], [0.822, 6.339, 14.737], [10.34, 8.247, 15.365], [4.594, 7.364, 13.517]]}, "structure_after_r2SCAN": {"cell_angstrom": [10.5, 10.5, 29.0], "elements": "Si O O O O Si O Si O O O O O O O O Si O O O O Si Si O Si Si Si Si O O O O O O O O O Si O O O Si Si O O O Si O Si Si Si Si O O Si O O O O O O O Si Si O O Si Si O Si O O O O O O O Hf O O O O O O Hf Hf Hf Hf Hf Hf Hf O O Hf Hf Hf Hf Hf Hf Hf Hf Hf Hf O O O O O Hf O O O Hf O O Hf O O O O O O O O O O O O O Hf O O Hf O O O O O Hf O O O O O Sm O O O Sm O O Sm Sm O O Sm O O O O Sm Sm O Sm", "tags": "00000110011001011111111110001000100000011011111001110100100101001111111022111212111212111222212111111221221221112122111222122212221122221112211211111111111111111111", "positions_angstrom": [[9.438, 1.567, 7.225], [3.667, 6.087, 7.384], [10.252, 8.343, 5.604], [7.912, 2.169, 7.378], [0.241, 3.894, 8.506], [0.428, 6.884, 11.491], [6.52, -0.147, 13.309], [0.986, 3.529, 7.133], [6.335, 0.138, 7.139], [8.077, 4.116, 12.916], [4.08, 9.51, 13.485], [3.45, 8.221, 8.908], [4.907, 9.695, 5.247], [1.232, 2.107, 10.74], [9.073, 8.654, 8.104], [2.726, 3.255, 12.821], [9.528, 4.384, 12.253], [4.982, 0.641, 11.303], [0.988, 5.782, 10.407], [4.759, 1.484, 13.848], [1.297, 7.672, 12.589], [6.308, 6.85, 10.493], [8.627, 0.241, 11.599], [9.461, 4.18, 10.654], [10.294, 5.029, 9.535], [6.342, 1.71, 7.494], [2.511, 9.424, 8.318], [1.383, 8.343, 5.808], [8.484, 9.213, 12.314], [2.467, 2.821, 7.255], [5.47, 8.047, 7.188], [5.261, 2.635, 6.678], [0.188, 3.48, 12.938], [9.355, 0.16, 6.444], [1.267, 4.969, 6.458], [10.402, 2.577, 6.369], [9.43, 6.233, 8.844], [3.481, 10.419, 5.659], [10.253, 1.352, 8.619], [1.78, 10.324, 9.442], [5.404, 6.397, 9.227], [2.72, 5.62, 6.138], [4.96, 0.209, 12.875], [7.498, 0.655, 10.548], [5.823, 1.879, 9.036], [5.419, 7.576, 11.572], [1.445, 2.492, 12.324], [7.583, 8.795, 5.859], [6.082, 9.27, 6.324], [6.129, 1.551, 10.574], [7.584, 9.165, 13.758], [9.0, 7.686, 9.376], [2.229, 6.995, 5.374], [10.095, 0.038, 10.874], [9.071, 9.065, 6.515], [2.196, 9.582, 5.089], [6.02, 1.142, 16.199], [1.453, 8.596, 7.414], [3.56, 4.339, 5.471], [7.512, 7.796, 9.941], [3.37, 10.364, 7.3], [10.074, 7.932, 10.592], [4.518, 7.212, 8.197], [3.714, 2.834, 6.158], [8.639, 9.898, 14.744], [8.897, 1.258, 12.781], [1.396, 8.941, 16.03], [6.644, 4.375, 12.082], [1.197, 1.145, 13.189], [0.609, 0.863, 9.892], [6.32, 2.9, 11.455], [3.457, 1.497, 5.228], [0.889, 9.871, 21.43], [4.393, 2.098, 21.639], [6.798, 7.876, 14.244], [2.642, 3.513, 19.762], [6.097, 8.699, 19.813], [7.892, 0.625, 23.019], [6.155, 3.474, 19.789], [7.887, 9.871, 21.432], [4.439, 3.465, 17.842], [3.238, 5.664, 14.55], [9.589, 5.937, 19.173], [6.139, 7.032, 23.45], [7.849, 4.895, 19.402], [4.391, 0.624, 23.018], [9.598, 2.226, 18.206], [7.935, 10.052, 19.301], [2.813, 7.388, 18.06], [2.64, 8.462, 21.915], [9.64, 3.216, 21.935], [9.638, 4.59, 23.404], [2.641, 1.775, 23.454], [8.1, 4.521, 16.099], [6.14, 8.462, 21.915], [0.815, 10.142, 19.333], [2.611, 2.284, 18.147], [6.076, 2.033, 18.033], [6.116, 7.493, 18.175], [4.448, 4.832, 19.322], [4.322, 10.09, 19.365], [7.889, 5.882, 23.029], [4.389, 5.882, 23.029], [4.476, 6.262, 17.747], [9.639, 7.031, 23.45], [6.138, 9.836, 23.382], [2.88, 2.275, 15.977], [2.638, 4.59, 23.404], [6.141, 3.214, 21.936], [6.183, 6.053, 19.632], [7.979, 1.04, 17.904], [9.692, 0.795, 19.654], [0.889, 5.881, 23.028], [2.659, 8.686, 19.701], [4.388, 4.622, 21.45], [0.891, 0.625, 23.018], [9.621, 3.497, 19.795], [4.52, 8.846, 17.727], [0.872, 3.561, 17.759], [0.889, 4.623, 21.448], [6.14, 4.59, 23.403], [7.89, 4.624, 21.449], [9.68, 8.764, 19.657], [0.89, 2.1, 21.639], [9.643, 9.834, 23.383], [2.639, 7.031, 23.448], [0.776, 1.102, 17.626], [4.39, 7.346, 21.633], [0.889, 7.345, 21.631], [9.64, 8.461, 21.915], [1.192, 6.291, 17.522], [7.843, 3.544, 17.875], [2.642, 3.214, 21.935], [9.641, 1.774, 23.457], [7.89, 7.345, 21.632], [7.892, 2.1, 21.64], [1.061, 8.95, 17.614], [7.7, 8.723, 17.777], [0.908, 4.965, 19.216], [6.143, 1.774, 23.457], [2.641, 9.837, 23.383], [2.688, 5.992, 19.551], [2.744, 8.077, 15.89], [4.385, 9.87, 21.43], [4.24, 3.676, 14.516], [7.517, 6.057, 17.39], [5.484, 4.952, 13.002], [10.005, 5.943, 12.533], [10.66, 9.677, 13.356], [9.668, 5.601, 15.623], [4.188, 0.965, 17.874], [0.813, 2.02, 15.335], [9.539, 7.367, 17.406], [6.573, 3.733, 15.196], [1.54, 10.344, 15.29], [4.071, 0.186, 15.715], [6.091, 0.676, 19.504], [2.509, 0.765, 19.585], [7.027, 5.464, 10.96], [9.205, 2.69, 15.907], [7.496, 1.653, 14.619], [1.12, 6.193, 14.629], [10.692, 8.172, 15.271], [4.705, 7.197, 13.576]]}, "notes_on_the_results": {"known_limit": "Where our DFT code holds a lanthanide's 4f shell in the core, it uses pslibrary's PAW files with an added f projector. That projector was set by agreement with VASP, so a repeat in VASP isn't wholly independent. "}, "run_times": ["melt and quench of 2 cells with the learned potential PET-MAD, 64 runs (164 atoms): 2,172 to 5,386 s each on 4 vCPUs (AMD EPYC, Intel Xeon).", "r²SCAN relaxation in our DFT code, 128 runs (164 atoms): 154 to 1,190 s each on 16 vCPUs (AMD EPYC, Intel Xeon).", "HSE06 single point in our DFT code, 4 runs (164 atoms): 457 to 624 s each on 16 vCPUs (AMD EPYC)."]}